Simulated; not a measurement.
{"formula": "LaAgCdAs2", "space_group": "P3m1", "property": "electric field gradients and quadrupole couplings", "method": {"name": "r²SCAN", "program": "dft", "known_error": "In our tests on 74 crystals, 83 quadrupole couplings of various elements lay typically 10% from the measured ones, and within 25% four times in five, though small ones can be far off."}, "notes": ["The gradients are for atoms at rest. Vzz is the tensor's principal value of largest size. A coupling is the size of eQVzz/h, for the isotope's tabulated quadrupole moment Q (Stone, IAEA, INDC(NDS)-0833, 2021). A site's number counts its element's sites in the structure's order."], "structure": {"cell": {"a": 4.429, "c": 7.159}, "sites": [["La", "1a", 0, 0, 0], ["Ag", "1b", "1/3", "2/3", 0.3455], ["Cd", "1c", "2/3", "1/3", 0.6052], ["As", "1b", "1/3", "2/3", 0.7471], ["As", "1c", "2/3", "1/3", 0.2253]], "relaxed_in": "r²SCAN", "starting_structure": "a calculated one, made by putting other elements into a structure from the Materials Project or the Crystallography Open Database and relaxing it with the learned potential PET-OMat"}, "values": {"sites": {"La": {"Vzz_1e21_V_per_m2": 2.83, "asymmetry": 0.0, "isotope": "139La", "quadrupole_coupling_size_MHz": 14.1, "highest_NQR_line_MHz": 3.03}, "Ag": {"Vzz_1e21_V_per_m2": 3.11, "asymmetry": 0.0}, "Cd": {"Vzz_1e21_V_per_m2": -1.91, "asymmetry": 0.0}, "As1": {"Vzz_1e21_V_per_m2": -0.53, "asymmetry": 0.0, "Vzz_axis": "along c (towards a neighbouring Ag)", "isotope": "75As", "quadrupole_coupling_size_MHz": 3.99, "highest_NQR_line_MHz": 1.99}, "As2": {"Vzz_1e21_V_per_m2": 3.95, "asymmetry": 0.0, "Vzz_axis": "along c (towards a neighbouring Cd)", "isotope": "75As", "quadrupole_coupling_size_MHz": 29.7, "highest_NQR_line_MHz": 14.9}}}, "ground_state": {"method": "r²SCAN", "program": "dft", "energy_above_hull_meV_per_atom": 0, "magnetic_order": "none"}, "notes_on_the_results": {"notes": ["By Löwdin's projections, As1's p orbital along the axis of Vzz holds 1.45 electrons, and the two across it 1.45 each on average; As2's p orbital along the axis of Vzz holds 1.40 electrons, and the two across it 1.40 each on average. These counts move charge from anions to cations, so they compare only between sites with like neighbours, and to about 0.03 electron. In our tests an imbalance of under 0.2 electron followed the gradient poorly.", "The remaining notes are on the crystal's structure and ground state.", "At its size, the gap in r²SCAN is typically 20 to 40% too narrow, by our tests, and can be under half the real one."]}, "run_times": {"this_property": ["r²SCAN single point with electric field gradients (5 atoms, 450 k-points): 18 s on 4 vCPUs (Intel Xeon).", "r²SCAN single point (5 atoms, 450 k-points): 23 s on 4 vCPUs (Intel Xeon).", "Together these used 2.7 vCPU-minutes."]}}